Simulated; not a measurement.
{"formula": "CeThTiN4", "space_group": "Cmcm", "property": "spin–orbit splittings at the band edges", "method": {"name": "r²SCAN with spin–orbit coupling", "program": "dft", "known_error": "In our tests on 11 semiconductors with no atom heavier than tellurium, r²SCAN's split-off energies were typically 5% under the measured ones (in Carrier and Wei, arXiv:cond-mat/0403409), while its gaps are usually too narrow, and its spin splittings have had only one test against measurement (Sakano et al., arXiv:1205.3005)."}, "notes": ["The bands, and so the gap, were made self-consistent with spin–orbit coupling, with no atom moved.", "The crystal has an inversion, which with time reversal keeps every level twofold, so no band's spins are split.", "Coordinates of k are in the reciprocal axes of the conventional cell."], "caution": "The crystal's structure or ground state is in some doubt; see the notes after the results.", "values": {"r²SCAN_gap_without_the_coupling_eV": 0.38, "r²SCAN_gap_with_the_coupling_eV": 0.34, "valence_top_at": "Γ", "conduction_bottom_at": "zone-boundary point k = (0, 1, 0)", "valence_split_off_energy_eV": 0.082, "valence_spin_splitting_meV": 0, "valence_spin_splitting_coefficient_α_eV_Å": 0, "conduction_spin_splitting_meV": 0, "conduction_spin_splitting_coefficient_α_eV_Å": 0}, "structure": {"cell": {"a": 5.533, "b": 12.312, "c": 5.557}, "sites": [["Ce", "4c", 0, 0.1055, 0.25], ["Th", "4c", 0, 0.3877, 0.25], ["Ti", "4c", 0, 0.7422, 0.25], ["N", "4c", 0, 0.5762, 0.25], ["N", "4c", 0, 0.9312, 0.25], ["N", "8d", 0.25, 0.25, 0]], "relaxed_in": "r²SCAN", "starting_structure": "a calculated one from the Alexandria database"}, "ground_state": {"method": "r²SCAN", "program": "dft", "energy_above_hull_meV_per_atom": 34, "magnetic_order": "none"}, "notes_on_the_results": {"notes": ["Without the coupling, the valence edge at Γ has three levels within 102 meV. With it, the second pair of levels there lies 47 meV lower than the first, and the third 141 meV lower. That fits one threefold level which the crystal field has split, with a split-off energy of 82 meV, though the levels' orbitals weren't examined.", "Without the coupling, the conduction edge isn't a threefold level that lies clear of the other bands, so it gets no split-off energy.", "The remaining notes are on the crystal's structure and ground state.", "In r²SCAN, a gap as narrow as this crystal's is often half the real one, or less."]}, "run_times": {"this_property": ["r²SCAN+SOC single point with band energies (14 atoms, 96 k-points, with a search for the band edges over many further k-points): 27 s on 16 vCPUs (Intel Xeon)."]}}